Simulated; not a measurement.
{"formula": "Sc2S3", "space_group": "Fddd", "property": "point defect", "of": {"defect": "Zr on Sc's site", "site": ["Sc", "16g", 0.125, 0.125, 0.0414]}, "method": {"name": "HSE06 supercell at one k-point, with the atoms held where r²SCAN left them after a search in PBEsol, and corrected for its size", "program": "VASP 6.6.1, with our DFT code for the band gap and the permittivities, and pydefect 0.10.1 for the correction", "known_error": "Twenty donors' levels were 0.13 eV from measured ones on average, but the eight deeper than 0.1 eV were 0.3 off and the worst 1.2."}, "notes": ["Only the nearest neighbours are listed, so longer bonds may be left out.", "A shallow level's depth isn't the hybrid's own, since the model takes its mass and permittivity from the study in r²SCAN.", "The remaining notes are on the crystal's structure and ground state.", "The gap in r²SCAN is typically 20 to 30% too narrow, by our tests."], "caution": "Some of these results are doubtful; see the notes after them.", "structure": {"origin_choice": 2, "cell": {"a": 7.414, "b": 10.418, "c": 22.121}, "sites": [["Sc", "16g", 0.125, 0.125, 0.0414], ["Sc", "16g", 0.125, 0.125, 0.3775], ["S", "16e", 0.3654, 0.125, 0.125], ["S", "32h", 0.1166, 0.3702, 0.2056]], "relaxed_in": "r²SCAN", "starting_structure": "a calculated one from the Materials Project"}, "values": {"host_band_gap_eV": 1.99, "stable_charges": [1, 0], "further_charges_may_be_stable": true, "transition_levels": [{"charges": "+1/0", "above_valence_band_eV": 1.97, "below_conduction_band_eV": 0.02, "kind": "shallow donor"}]}, "ground_state": {"method": "r²SCAN", "program": "our DFT code", "energy_above_hull_meV_per_atom": 0, "magnetic_order": "none"}, "notes_on_the_results": {"notes": ["Charges from +1 to −1 were calculated, in a supercell of 60 atoms whose images lie 10.4 Å apart. There, at one mean-value k-point, away from Γ, VASP relaxed ten defect structures with PBEsol, and then, with r²SCAN, the best at each charge that the defect held. A relaxation stops, often at its first step in the second functional, once it is predicted to gain under 4 meV more in the first or 8 meV in the second, and that gain is counted. One that runs out of steps may have up to 50 meV left. The size correction (after Kumagai and Oba) uses a static permittivity of 19 to 20 by axis. Of two sites it is on the one that is lowest at a charge of +1, by 0.04 eV in PBEsol. Its other charges were started only there, and on another site its levels may differ.", "VASP then ran HSE06 on three of the defect's structures and on the perfect cell, with the atoms held. Those are the states that were stable in r²SCAN or might become so, and the hybrid hasn't tested any other charge. The valence-band top is the perfect cell's highest level, moved by r²SCAN's step from its k-point to the true top, and the gap of 2.0 eV is HSE06's by our DFT code.", "As the Fermi level rises through the gap, the defect's charge goes from +1 to 0. (+1/0) is shallow: no deeper state of its electron was found, and a hydrogen-like model with a calculated band mass of 0.57 free-electron masses binds it by roughly 0.02 eV. No negative state was found to be stable in the gap (though the crossing (+1/−1) lies only 0.11 eV inside the conduction band).", "Counting from the valence-band top, the study from r²SCAN's energies, in the same gap, has (+1/0) shallow, about 0.02 eV from the conduction-band bottom by a hydrogen-like model.", "At a charge of +1, it has 6 S at 2.57 Å, where Sc had 6 S at 2.56 to 2.61 Å.", "Where Zr has a partly filled d or f shell, its levels are less sure, since its structures and spins are r²SCAN's, and a hybrid too can misplace such a shell. At a charge of −1 the extra electrons spread widely from each of the search's usual starting structures that settled in PBEsol, whose conduction band lies too low. So four distorted starting structures were relaxed again at a k-point where that band lies 0.24 eV higher. None gave a settled structure with those electrons localised in the gap. A DX centre isn't ruled out."]}, "run_times": {"this_property": ["Our DFT code, r²SCAN single point (20 atoms, 24 k-points): 10 s on 4 vCPUs (AMD EPYC).", "Our DFT code, HSE06 single point (20 atoms, 48 k-points): 1.7 min on 32 vCPUs (AMD EPYC).", "Our DFT code, r²SCAN single point with band energies (20 atoms, 63 k-points, bands at 4 k-points): 13 s on 4 vCPUs (AMD EPYC).", "Our DFT code, r²SCAN DFPT Γ-point phonons, permittivity and Born charges with their ground state (20 atoms, 48 k-points, further k-points of its own for the field's response): 70 s on 16 vCPUs (AMD EPYC).", "pydefect, finite-size charge corrections, 12 runs: 2 to 3 s each on 4 vCPUs (AMD EPYC), summing to 26 s.", "Its runs, timed or not, include those on the perfect crystal, and the semilocal search for the defect's structures."]}}